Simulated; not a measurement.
{"material": "P4/nmm ZrSiSe(001) on P6₃/mmc V₂AlC(0001)", "family": "joints between two conductors", "design": {"substrate": "V2AlC", "film": "ZrSiSe", "fit": 1}, "method": "One abrupt interface between two stoichiometric slabs in vacuum, at 0 K, with the film strained to the substrate. Indices are on the axes of each space group's standard setting. Each crystal was relaxed beforehand in r²SCAN+rVV10 in VASP. The learned potential PET-MAD ranked its faces and endings, and with D3 chose the arrangement, and but for magnetic metals and some other magnets set the film's thinning and inner displacements and each slab's far face, which DFT holds as they are. r²SCAN+rVV10 in our DFT code (PAW, 480 eV, dipole correction) relaxed up to 6 Å on each side of the interface, and the same atoms of each slab alone, for up to three pairs of endings. The values are those of the pair with the highest work of separation less the cost of its two cuts, which is the potential's less what the bare slabs gain in DFT.", "check_against_measurements": {"summary": "The works were compared with published values for 30 pairs. The 6 pairs of solid elements, whose values rest on estimated surface energies, were 0.27 J/m² off (root mean square), but the 24 of a metal on a carbide, nitride or boride, mostly measured as liquid drops and then raised by 28% (the median by which the solid metals' calculated surface energies exceed their liquids' measured surface tensions), were 1.3 J/m² too high on average, and their differences hardly beat predicting none (1.15 against 1.26 J/m²). The work functions of 41 faces, nearly all of elements, were 0.31 eV off, and 0.11 eV too low on average. Works between other compounds, and the distance, are unchecked. About a fifth of the library was added after this comparison: most of its magnets, ordered alloys and semimetals, every crystal of over 24 atoms, and those with Pr, Nd or a noble gas.", "properties": {"work of separation": {"bar": "missed, with an error in a change of 1.18 J/m², against a bar of 0.45 and 1.44 for predicting no change", "least_change_taken_as_resolved": "1.45 J/m²"}, "contact potential": {"bar": "missed, with an error in a change of 0.41 eV, against a bar of 0.30 and 0.82 for predicting no change", "least_change_taken_as_resolved": "0.45 eV"}}}, "warnings": ["Nothing tests whether the two crystals would react, or whether this interface could be grown. Other faces, endings or oxygen contents can give very different values."], "caution": "Some of these results are doubtful; see the notes after them.", "substrate": {"formula": "V2AlC", "space_group": "P6_3/mmc", "lattice_lengths_A": [2.88, 2.88, 13.097], "face": "(0001)", "cells_in_the_ending": 1, "outer_planes_before_relaxing": "V, C at 1.1 Å, V at 2.3 Å", "bare_work_function_eV": 4.91}, "film": {"formula": "ZrSiSe", "space_group": "P4/nmm", "lattice_lengths_A": [3.61, 3.61, 8.538], "face": "(001)", "cells_in_the_ending": 1, "outer_planes_before_relaxing": "Se, Zr at 1.0 Å", "note": "The lattice lengths are the unstrained crystal's, and the bare levels the strained film's.", "bare_work_function_eV": 4.91}, "fit": "5 cells of ZrSiSe(001) on 9 of V₂AlC(0001), with [110] along [1-100], in 64.6 Å² and 132 atoms; the film is strained by +1.5% and −2.3% in the plane and +0.7% along its normal", "values": {"work_of_separation_J_per_m2": 2.68, "shortest_distance_across_A": 2.45, "contact_potential_eV": -0.0}, "standard_errors": {}, "definitions": {"work_of_separation_J_per_m2": "The energy to part the interface into two relaxed slabs, with the film still strained.", "shortest_distance_across_A": "The shortest distance between an atom of the substrate and one of the film.", "contact_potential_eV": "The film's work function less the substrate's, on the bare faces that join."}, "search": ["the learned potential PET-MAD, with D3's dispersion, relaxed 32 placings of 2 pairs of endings, and has a work of separation of 3.17 J/m² for this one", "V₂AlC ends, before relaxing and in one cell of its face, in V, C at 1.1 Å, V at 2.3 Å", "ZrSiSe ends, before relaxing and in one cell of its face, in Se, Zr at 1.0 Å"], "other_endings": [], "bonding": "shortest distance across 2.45 Å (Se–V, the film's atom first); contacts within 1.17 times their covalent radii and 0.7 Å of both atoms' shortest: Se–V 21.7 per nm² at 2.45–3.14 Å", "structure": {"cell_A": [[0.0, 4.988, 0.0], [-12.959, -2.494, 0.0], [0.0, 0.0, 43.2]], "symbols": "Al V C V Al V C V Al V C V Al V C V Al V C V Al V C V Al V C V Al V C V Al V C V Al V C V Al V C V Al V C V Al V C V Al V C V Al V C V Al V C V Al V C V Al V C V Se Zr Si Si Zr Se Se Zr Si Si Zr Se Se Zr Si Si Zr Se Se Zr Si Si Zr Se Se Zr Si Si Zr Se Se Zr Si Si Zr Se Se Zr Si Si Zr Se Se Zr Si Si Zr Se Se Zr Si Si Zr Se Se Zr Si Si Zr Se", "substrate_atoms": 72, "positions_from_the_learned_potential_A": [[-11.52, 1.67, 7.57], [-10.08, 0.83, 9.78], [-11.52, 0.0, 10.9], [-11.52, 1.67, 12.03], [-10.08, 0.83, 14.18], [-11.52, 1.67, 16.34], [-11.52, -0.0, 17.49], [-10.07, 0.83, 18.52], [-8.64, 1.67, 7.57], [-7.2, 0.83, 9.78], [-8.64, 0.0, 10.9], [-8.64, 1.67, 12.03], [-7.2, 0.83, 14.18], [-8.65, 1.67, 16.33], [-8.65, -0.02, 17.46], [-7.2, 0.83, 18.48], [-10.08, -0.83, 7.57], [-8.64, -1.66, 9.78], [-10.08, 2.5, 10.9], [-10.08, -0.83, 12.03], [-8.64, -1.66, 14.18], [-10.08, -0.84, 16.34], [-10.07, 2.51, 17.48], [-8.6, 3.31, 18.61], [-5.76, 1.67, 7.57], [-4.32, 0.83, 9.78], [-5.76, 0.0, 10.9], [-5.76, 1.67, 12.03], [-4.32, 0.83, 14.18], [-5.75, 1.67, 16.33], [-5.75, -0.02, 17.46], [-4.32, 0.83, 18.51], [-7.2, -0.83, 7.57], [-5.76, 3.33, 9.78], [-7.2, 2.5, 10.9], [-7.2, -0.83, 12.03], [-5.76, 3.33, 14.18], [-7.2, -0.85, 16.33], [-7.2, 2.49, 17.42], [-5.79, 3.31, 18.62], [-2.88, 1.67, 7.57], [-1.44, 0.83, 9.78], [-2.88, 0.0, 10.9], [-2.88, 1.67, 12.03], [-1.44, 0.83, 14.18], [-2.88, 1.67, 16.34], [-2.88, -0.0, 17.48], [-1.41, 0.83, 18.54], [-4.32, -0.83, 7.57], [-2.88, 3.33, 9.78], [-4.32, 2.5, 10.9], [-4.32, -0.83, 12.03], [-2.88, 3.33, 14.18], [-4.31, 4.15, 16.34], [-4.33, 2.51, 17.48], [-2.89, 3.32, 18.61], [-12.96, -0.83, 7.57], [-11.52, -1.66, 9.78], [-12.96, -2.49, 10.9], [-12.96, -0.83, 12.03], [-11.52, -1.66, 14.18], [-12.94, -0.84, 16.35], [-12.95, 2.49, 17.46], [-11.5, -1.67, 18.61], [-1.44, 4.16, 7.57], [-12.96, 0.83, 9.78], [-1.44, 2.5, 10.9], [-1.44, 4.16, 12.03], [0.0, 3.33, 14.18], [-1.45, 4.15, 16.34], [-1.45, 2.49, 17.46], [-0.03, 3.33, 18.55], [-9.77, 2.01, 35.63], [-7.17, 2.01, 34.48], [-8.47, 0.76, 32.34], [-8.47, 3.26, 32.34], [-9.77, 2.01, 30.19], [-7.18, 2.01, 29.14], [-9.77, 2.01, 26.95], [-7.18, 2.01, 25.9], [-8.47, 0.77, 23.76], [-8.47, 3.26, 23.76], [-9.77, 2.01, 21.64], [-7.18, 2.03, 20.59], [-1.99, 4.51, 35.63], [-12.36, 2.01, 34.48], [-0.7, 3.26, 32.34], [-0.7, 0.76, 32.34], [-1.99, 4.51, 30.19], [-12.36, 2.01, 29.14], [-1.99, 4.51, 26.95], [-12.36, 2.01, 25.9], [-0.7, 3.26, 23.77], [-0.7, 0.77, 23.77], [-1.98, 4.5, 21.64], [-12.35, 2.01, 20.62], [-12.36, -0.48, 35.63], [-9.77, -0.48, 34.48], [-11.06, -1.73, 32.34], [-11.06, 0.76, 32.34], [-12.36, -0.48, 30.19], [-9.77, -0.48, 29.14], [-12.36, -0.48, 26.95], [-9.77, -0.48, 25.9], [-11.06, -1.73, 23.77], [-11.06, 0.76, 23.77], [-12.38, -0.49, 21.65], [-9.81, -0.49, 20.57], [-7.18, -0.48, 35.63], [-4.58, -0.48, 34.48], [-5.88, 3.26, 32.34], [-5.88, 0.76, 32.34], [-7.18, -0.48, 30.19], [-4.59, -0.48, 29.14], [-7.18, -0.48, 26.95], [-4.58, -0.48, 25.9], [-5.88, 3.26, 23.76], [-5.88, 0.76, 23.76], [-7.18, -0.47, 21.63], [-4.55, -0.49, 20.57], [-4.58, 2.01, 35.63], [-1.99, 2.01, 34.48], [-3.29, 0.76, 32.34], [-3.29, 3.26, 32.34], [-4.59, 2.01, 30.19], [-1.99, 2.01, 29.14], [-4.59, 2.01, 26.95], [-1.99, 2.01, 25.9], [-3.29, 0.76, 23.77], [-3.29, 3.25, 23.76], [-4.58, 2.01, 21.64], [-2.0, 2.01, 20.62]], "relaxed_positions_A": [[-11.52, 1.67, 7.57], [-10.08, 0.83, 9.78], [-11.52, 0.0, 10.9], [-11.52, 1.67, 12.03], [-10.08, 0.83, 14.18], [-11.52, 1.67, 16.35], [-11.52, -0.0, 17.48], [-10.07, 0.84, 18.49], [-8.64, 1.67, 7.57], [-7.2, 0.83, 9.78], [-8.64, 0.0, 10.9], [-8.64, 1.67, 12.03], [-7.2, 0.83, 14.18], [-8.64, 1.67, 16.32], [-8.64, -0.01, 17.46], [-7.2, 0.83, 18.47], [-10.08, -0.83, 7.57], [-8.64, -1.66, 9.78], [-10.08, 2.5, 10.9], [-10.08, -0.83, 12.03], [-8.64, -1.66, 14.18], [-10.08, -0.84, 16.33], [-10.07, 2.51, 17.45], [-8.62, 3.29, 18.61], [-5.76, 1.67, 7.57], [-4.32, 0.83, 9.78], [-5.76, 0.0, 10.9], [-5.76, 1.67, 12.03], [-4.32, 0.83, 14.18], [-5.75, 1.66, 16.32], [-5.75, -0.01, 17.46], [-4.33, 0.85, 18.48], [-7.2, -0.83, 7.57], [-5.76, 3.33, 9.78], [-7.2, 2.5, 10.9], [-7.2, -0.83, 12.03], [-5.76, 3.33, 14.18], [-7.2, -0.84, 16.34], [-7.2, 2.5, 17.43], [-5.77, 3.29, 18.61], [-2.88, 1.67, 7.57], [-1.44, 0.83, 9.78], [-2.88, 0.0, 10.9], [-2.88, 1.67, 12.03], [-1.44, 0.83, 14.18], [-2.88, 1.67, 16.34], [-2.88, -0.0, 17.48], [-1.43, 0.83, 18.55], [-4.32, -0.83, 7.57], [-2.88, 3.33, 9.78], [-4.32, 2.5, 10.9], [-4.32, -0.83, 12.03], [-2.88, 3.33, 14.18], [-4.32, 4.15, 16.33], [-4.33, 2.51, 17.45], [-2.91, 3.31, 18.61], [-12.96, -0.83, 7.57], [-11.52, -1.66, 9.78], [-12.96, -2.49, 10.9], [-12.96, -0.83, 12.03], [-11.52, -1.66, 14.18], [-12.95, -0.84, 16.35], [-12.94, 2.5, 17.48], [-11.48, -1.67, 18.6], [-1.44, 4.16, 7.57], [-12.96, 0.83, 9.78], [-1.44, 2.5, 10.9], [-1.44, 4.16, 12.03], [0.0, 3.33, 14.18], [-1.45, 4.15, 16.35], [-1.45, 2.5, 17.47], [-0.01, 3.32, 18.55], [-9.77, 2.05, 35.7], [-7.17, 2.05, 34.55], [-8.47, 0.8, 32.41], [-8.47, 3.29, 32.41], [-9.77, 2.04, 30.26], [-7.18, 2.05, 29.21], [-9.77, 2.04, 27.02], [-7.18, 2.04, 25.98], [-8.47, 0.8, 23.82], [-8.47, 3.29, 23.81], [-9.77, 2.04, 21.68], [-7.18, 2.04, 20.6], [-1.99, 4.54, 35.7], [-12.36, 2.05, 34.55], [-0.7, 3.29, 32.41], [-0.7, 0.8, 32.41], [-1.99, 4.54, 30.26], [-12.36, 2.05, 29.21], [-1.99, 4.54, 27.02], [-12.36, 2.04, 25.98], [-0.69, 3.3, 23.83], [-0.7, 0.8, 23.83], [-1.98, 4.54, 21.7], [-12.36, 2.04, 20.64], [-12.36, -0.45, 35.7], [-9.77, -0.45, 34.55], [-11.06, -1.7, 32.41], [-11.06, 0.8, 32.41], [-12.36, -0.45, 30.26], [-9.77, -0.45, 29.21], [-12.36, -0.45, 27.02], [-9.77, -0.45, 25.98], [-11.06, -1.7, 23.82], [-11.06, 0.79, 23.83], [-12.37, -0.45, 21.7], [-9.79, -0.44, 20.58], [-7.18, -0.45, 35.7], [-4.58, -0.45, 34.55], [-5.88, 3.29, 32.41], [-5.88, 0.8, 32.41], [-7.18, -0.45, 30.26], [-4.59, -0.45, 29.21], [-7.18, -0.45, 27.02], [-4.58, -0.45, 25.98], [-5.88, 3.29, 23.81], [-5.88, 0.8, 23.82], [-7.18, -0.44, 21.67], [-4.56, -0.44, 20.57], [-4.58, 2.05, 35.7], [-1.99, 2.05, 34.55], [-3.29, 0.8, 32.41], [-3.29, 3.29, 32.41], [-4.59, 2.04, 30.26], [-1.99, 2.05, 29.21], [-4.59, 2.04, 27.02], [-1.99, 2.04, 25.98], [-3.29, 0.79, 23.82], [-3.29, 3.28, 23.82], [-4.58, 2.04, 21.68], [-1.99, 2.04, 20.64]], "largest_force_eV_per_A": 0.012}, "notes_on_the_results": {"warnings": ["ZrSiSe has few states at its Fermi level, which its faces, strain or doping can therefore move, and it's calculated without spin–orbit coupling."]}, "run_times": ["structure search with the learned potential PET-MAD and D3 (132 atoms): 118 s on 16 vCPUs (AMD EPYC).", "r²SCAN+rVV10 relaxation of a slab in our DFT code, 3 runs (60 to 132 atoms): 53 to 314 s each on 16 vCPUs (AMD EPYC, Intel Xeon).", "r²SCAN+rVV10 single point of a slab in our DFT code (132 atoms): 331 s on 60 vCPUs (AMD EPYC).", "r²SCAN+rVV10 single point of a slab in our DFT code, 2 runs (60 to 72 atoms): 208 to 428 s each on 16 vCPUs (AMD EPYC, Intel Xeon)."]}